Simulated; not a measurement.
{"formula": "SbS2", "space_group": "C2/m", "property": "Seebeck coefficient against doping and temperature", "of": {"carriers": "electrons"}, "method": {"name": "Boltzmann equation at a constant relaxation time, on r²SCAN's bands with spin–orbit coupling and without rVV10", "program": "The DFT code and BoltzTraP2 26.3.1", "known_error": "In our tests on 18 doped crystals with gaps under 1 eV in r²SCAN, it missed 76 measured coefficients by 24 μV/K in the median, and nine in ten by under 100."}, "notes": ["BoltzTraP2 interpolated the bands from 616 k-points that symmetry leaves distinct, and misses further points near the edges by about 1 meV.", "Each mass is that of one parabolic band with as many electrons and the same conductivity or Seebeck coefficient. Those are of the electrons alone, and count the undoped crystal's own among them.", "The values without an axis are for grains of all orientations side by side. In so low a symmetry the axes are the conductivity's principal ones, which are found anew at each doping and temperature.", "While one sign of carrier conducts, the coefficient depends on how the relaxation time changes with energy, and not on its length. The second set of values has scattering in proportion to the density of states, which in doped crystals missed measurements by more, nearly always falling short, and sometimes had the wrong sign.", "The highest power factor is sought among the dopings of 10¹⁷ to 10²¹ per cm³ that give the coefficient the carriers' own sign, and leave the Fermi level within 0.5 eV of the gap.", "Doping only moves the Fermi level in the static crystal's bands, which is crude at 10²¹ per cm³. Phonon drag and polarons are left out, and whether the crystal can be so doped or so heated isn't calculated.", "The remaining notes are on the crystal's structure and ground state.", "Without spin–orbit coupling, a narrow gap in r²SCAN+rVV10 of a compound of Sb, Te, Hg or Tl can be too wide as well as too narrow."], "caution": "Some of these results are doubtful; see the notes after them.", "structure": {"cell": {"a": 13.69, "b": 3.926, "c": 5.507, "beta": 109.3}, "sites": [["Sb", "4i", 0.1413, 0, 0.2554], ["S", "4i", 0.2185, 0, 0.7258], ["S", "4i", 0.4944, 0, 0.6824]], "relaxed_in": "r²SCAN+rVV10", "starting_structure": "a calculated one from the Alexandria database"}, "values": {"net_doping_per_cm3": [1e+18, 1e+19, 1e+20, 1e+21], "seebeck_coefficient_microvolt_per_K": {"300 K": [-468, -280, -135, -43], "600 K": [-599, -403, -221, -83], "900 K": [-462, -464, -277, -113]}, "seebeck_coefficient_with_scattering_by_density_of_states_microvolt_per_K": {"300 K": [-374, -186, -57, -17], "600 K": [-495, -300, -132, -41], "900 K": [-499, -373, -191, -66]}, "seebeck_coefficient_by_axis_microvolt_per_K": {"best conducting": {"300 K": [-480, -291, -144, -42], "600 K": [-612, -416, -232, -83], "900 K": [-547, -475, -284, -114]}, "second": {"300 K": [-454, -265, -121, -42], "600 K": [-577, -382, -201, -80], "900 K": [-325, -443, -261, -112]}, "third": {"300 K": [-449, -260, -115, -46], "600 K": [-571, -375, -196, -85], "900 K": [-280, -438, -258, -113]}}, "conductivity_over_relaxation_time_1e18_per_ohm_m_s": {"300 K": [0.072, 0.7, 6.4, 47], "600 K": [0.061, 0.6, 5.8, 46], "900 K": [0.084, 0.54, 5.2, 44]}, "conductivity_over_relaxation_time_by_axis_1e18_per_ohm_m_s": {"best conducting": {"300 K": [0.13, 1.3, 12, 110], "600 K": [0.12, 1.2, 12, 100], "900 K": [0.16, 1.1, 11, 96]}, "second": {"300 K": [0.05, 0.48, 4.0, 21], "600 K": [0.036, 0.36, 3.2, 21], "900 K": [0.05, 0.29, 2.7, 21]}, "third": {"300 K": [0.039, 0.38, 3.0, 14], "600 K": [0.027, 0.27, 2.4, 15], "900 K": [0.039, 0.22, 2.0, 15]}}, "undoped_seebeck_coefficient_microvolt_per_K": {"600 K": -259, "900 K": -203}, "undoped_seebeck_coefficient_with_scattering_by_density_of_states_microvolt_per_K": {"600 K": -627, "900 K": -448}, "undoped_seebeck_coefficient_by_axis_microvolt_per_K": {"best conducting": {"600 K": -505, "900 K": -373}, "second": {"600 K": 3, "900 K": 30}, "third": {"600 K": 66, "900 K": 37}}, "undoped_conductivity_over_relaxation_time_1e18_per_ohm_m_s": {"600 K": 0.0014, "900 K": 0.058}, "undoped_conductivity_over_relaxation_time_by_axis_1e18_per_ohm_m_s": {"best conducting": {"600 K": 0.0022, "900 K": 0.1}, "second": {"600 K": 0.001, "900 K": 0.04}, "third": {"600 K": 0.00087, "900 K": 0.032}}, "undoped_carriers_of_each_sign_per_cm3": {"600 K": 1.5e+16, "900 K": 7.2e+17}, "fermi_level_above_the_conduction_band_bottom_eV": {"300 K": [-0.07, -0.01, 0.08, 0.28], "600 K": [-0.21, -0.09, 0.04, 0.26], "900 K": [-0.36, -0.21, -0.02, 0.24]}, "conductivity_mass_in_electron_masses": {"300 K": [0.39, 0.4, 0.44, 0.59], "600 K": [0.46, 0.47, 0.49, 0.61], "900 K": [0.52, 0.53, 0.54, 0.65]}, "seebeck_mass_in_electron_masses": {"300 K": [0.82, 0.86, 1.1, 1.4], "600 K": [1.1, 1.1, 1.2, 1.4], "900 K": [1.3, 1.3, 1.3, 1.4]}, "highest_power_factor_over_relaxation_time_1e10_W_per_m_K2_s": {"300 K": 12, "600 K": 35, "900 K": 59}, "doping_at_that_power_factor_per_cm3": {"300 K": 2e+20, "600 K": 4e+20, "900 K": 6e+20}, "seebeck_coefficient_at_that_power_factor_microvolt_per_K": {"300 K": -105, "600 K": -130, "900 K": -147}, "gap_of_these_bands_eV": 0.93}, "ground_state": {"method": "r²SCAN+rVV10", "program": "dft", "energy_above_hull_meV_per_atom": 27, "magnetic_order": "none"}, "notes_on_the_results": {"notes": ["The undoped crystal's own electrons and holes change the coefficient by 10 μV/K or more up to 10¹⁸ per cm³ at 900 K, and the second set's often at heavier doping and lower temperature too. Those values hang on the gap, and on giving electrons and holes the same relaxation time. r²SCAN usually makes a gap too narrow. HSE06 gives these bands a gap of 1.34 eV.", "The bands have a gap of 0.93 eV, against a gap of 0.94 eV without spin–orbit coupling.", "Within 0.3 eV of their bottom, the conduction bands have minima at a point near k = (0.01, 0.47, −0.5) (2 valleys) and at the zone-boundary point k = (0, 0, 0.5) (one valley, 0.17 eV higher). Here k is in the reciprocal axes of the conventional cell. Valleys with a barrier of under 15 meV between them count as one.", "The undoped values hang on the gap, and the coefficient above all on the assumption that electrons and holes have the same relaxation time. At 600 K they hold only for a perfect crystal, since a real one's defects can outnumber so few carriers. At 300 K the gap is too wide for the sums to give them.", "The remaining notes are on the crystal's structure and ground state.", "Another structure of this formula, one built by analogy with a form of BiS₂, in space group C2/m too but with its atoms arranged differently, lies 20 meV per atom below the crystal."]}, "run_times": {"this_property": ["r²SCAN single point, 2 runs (6 atoms): 7 s (64 k-points) and 15 s (315 k-points) on 4 vCPUs (AMD EPYC).", "r²SCAN single point with band energies, 3 runs (6 atoms, 64 k-points): from 7 s (bands at 10 k-points) to 14 s (bands at 113 k-points) on 4 vCPUs (AMD EPYC), summing to 28 s.", "r²SCAN+SOC single point with band energies, 3 runs (6 atoms, 64 k-points): from 10 s (bands at 88 k-points) to 27 s (bands at 264 k-points) on 16 vCPUs (AMD EPYC), summing to 59 s.", "BoltzTraP2, band interpolation and Boltzmann transport (6 atoms, 5 bands, 616 irreducible k-points): 7 s on 4 vCPUs (AMD EPYC).", "BoltzTraP2, band interpolation and search for valleys (6 atoms, 5 bands, 616 irreducible k-points): 6 s on 4 vCPUs (AMD EPYC).", "Together these used 20 vCPU-minutes."]}}